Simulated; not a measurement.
{"property": "hyperfine couplings of a paramagnetic defect, as ESR and ENDOR would see them", "host": "zircon, ZrSiO₄", "formula": "ZrSiO4", "defect": "La on a site of Zr next to Y on a site of Zr", "symbol": "La_Zr–Y_Zr", "charge": 0, "spin_S": "1", "method": "Every coupling is calculated by DFT, and not measured, in the plane-wave PAW program VASP 6.6.1 (a patched build), with the tensors as in Szász, Hornos, Marsman and Gali (Phys. Rev. B 88, 075202). Each is under its method's name: the screened hybrid HSE06; DD-PBE0, an unscreened hybrid with a share of 1/ε∞ = 0.257 of exact exchange (with ε∞ from r²SCAN in our DFT code); the meta-GGA r²SCAN; or the GGA PBEsol. With less exact exchange a trapped carrier tends to spread further. The cell has 180 sites, on r²SCAN's lattice from our DFT code, with the Γ point alone, a cutoff of 400 eV and the PAW files La_GW, O, Si_GW, Y_sv and Zr_sv_GW. The starting structure and the spin came from an earlier search over sites, shapes and spins, in r²SCAN and HSE06 in our DFT code. HSE06 relaxed it at that spin, aiming at forces under 0.05 eV/Å. Each method was then made self-consistent at that one structure and spin, from HSE06's orbitals. The contact term includes VASP's perturbative term for the core's polarisation at O, which VASP finds with a GGA's potential in every method. It leaves out the frozen core's polarisation at La, Si, Y and Zr. No quadrupole coupling is given for La, as the field gradient there depends too much on the PAW file or on spin–orbit coupling. No zero-field splitting is given, since this method can't give one for spins on heavier atoms or on separate anions. The calculation is scalar-relativistic, with no spin–orbit coupling, and so has no g shift and no orbital term. It has no vibrations either. Nuclear spins, moments and abundances are from EasySpin's table, after Stone (IAEA INDC(NDS)-0658 and 0650).", "lab_check": "For nuclei other than transition-metal guests' own, the method passed its check against 73 measured couplings of 45 centres: HSE06's median error in a coupling's size was 7%, with 65 within 30%. DD-PBE0's was 7%, r²SCAN's 10% and PBEsol's 19%. HSE06's median error in 16 measured quadrupole couplings' sizes was 8%, and 58 of 71 centres had the point group of their source's model. Signs weren't checked, and many of the measured values were read from abstracts or from others' tables. Another 8 measured centres have no finished calculation.", "known_error": "In tests in HSE06 on a few centres, the largest coupling of the atom with the most spin changed by up to 7% in a cell twice as large (5 centres, in SiC, AlN, Si₃N₄ and HfO₂), by up to 3% with a higher cutoff and finer grids (9 centres), and by under 1% when relaxed further (10). In the first two of those tests, weaker couplings changed by up to 11% and 6%. All of those were at the Γ point. For five more centres in smaller cells of InGaZnO₄, In₂O₃ and ZnO, three of them at a mean-value point, the higher cutoff and finer grids changed none by over 4%. In narrower gaps the spin reaches further, and the errors are larger: for Se⁺ in Si, in PBEsol, 512 sites on a mesh changed the nearest Si's coupling by about 20%, and a weaker one by over a factor of two. Each PAW file was tested on a few small radicals or free ions, against all-electron X2C in PySCF in the same functional, with the coupling's operator by our own code. Each isotope below has VASP's error in a for the worst test with s-like spin, and for the worst with pure p or d spin, whose a comes from polarisation alone, where there was such a test. Those errors are percentages of the all-electron HSE06 value, and a positive one lies on the side away from zero. With p or d spin, much of r²SCAN's and PBEsol's difference from HSE06 in a is this error in the core's treatment, so b and the atoms' spins compare the functionals more fairly. The field gradients weren't tested in that way. Quadrupole couplings of B, Zn, Ga, Ge and In may be somewhat off. Searching 61 defects again, with three times the random moves, found a lower state at 7 of their 183 stable charges (4%).", "definitions": "Couplings are for H = S·A·I, with the state's whole spin S, and include the sign of the isotope's magnetic moment. The isotropic part a is the contact term. The axial part b is half of the dipolar principal value of largest size, so an axial tensor has a + 2b along its axis and a − b across it. At g = 2, 28.0 MHz splits a line by 1 mT. Vzz is the electric field gradient's principal value of largest size, and η is |Vxx − Vyy|/|Vzz|. In the methods other than HSE06, b and Vzz are from the principal values whose axes lie nearest to HSE06's. An atom's spin is the net spin, in electrons, of all the space that is nearer to it than to any other atom, so a vacancy's is shared among its neighbours. The parts by angular momentum are those within its PAW sphere, which misses much of a diffuse orbital and can take in some of a neighbour's. Places are in Å from the defect's middle. They and the axes are in the Cartesian frame of the primitive cell below. A small v is a vacancy.", "notes": ["The atom with the most spin lies 4.8 Å from the defect, so the defect's images in the next cells may have helped to set its place.", "A small a of Zr is rough, and wasn't used in finding the point group. The couplings were calculated with VASP's fine grid doubled. "], "structure_in_HSE06": {"in_words": "One La lies on an 8-fold site of Zr, with 8 O at 2.30 to 2.48 Å. One Y lies on an 8-fold site of Zr, with 8 O at 2.20 to 2.62 Å. Those two atoms are 3.69 Å apart.", "atoms_as_element_x_y_z_spin": ["La -1.66 -0.01 -0.79 0.02", "Y 1.66 0.01 0.79 0.00", "O -0.48 -0.01 1.27 0.02", "O 3.87 0.02 1.04 0.02", "O 1.66 2.20 0.29 0.00", "O 1.61 -2.17 0.28 0.00", "O 0.69 0.03 -1.28 0.35", "O -3.93 0.02 -1.20 0.01", "O 1.69 -1.25 2.73 0.00", "O -1.65 2.28 -0.44 0.00", "O 1.68 1.29 2.73 0.00", "O -1.63 -2.45 -0.50 0.09", "O -3.01 0.00 1.28 0.02", "O -1.64 -1.25 -2.93 0.00", "O -1.63 1.31 -2.89 0.01", "O 3.00 -0.01 -1.46 0.48", "Si 1.66 0.02 3.73 0.00", "O -1.89 -4.80 -0.05 0.58", "O -2.81 -6.53 1.09 0.30"]}, "spin_on_all_atoms_by_element": {"HSE06": {"La": 0.02, "O": 2.05, "Si": -0.03, "Y": 0.0, "Zr": -0.03}, "DD-PBE0": {"La": 0.01, "O": 2.05, "Si": -0.03, "Y": 0.0, "Zr": -0.03}, "r²SCAN": {"La": 0.02, "O": 2.05, "Si": -0.03, "Y": 0.0, "Zr": -0.03}, "PBEsol": {"La": 0.02, "O": 2.02, "Si": -0.02, "Y": 0.0, "Zr": -0.02}}, "isotopes": {"¹³⁹La": {"I": "7/2", "γ/2π_MHz/T": 6.061, "Q_barn": 0.2, "natural_abundance_percent": 99.91, "tests_on_radicals": {"with pure d spin": "none", "with s-like spin": {"all_electron_a_in_HSE06_MHz": 2920, "VASP's_error_percent": {"HSE06": -8, "r²SCAN": -11, "PBEsol": -17}}, "VASP's_error_in_b_in_HSE06_percent": -2}}, "⁸⁹Y": {"I": "1/2", "γ/2π_MHz/T": -2.095, "natural_abundance_percent": 100.0, "tests_on_radicals": {"with pure d spin": "none", "with s-like spin": {"all_electron_a_in_HSE06_MHz": -782, "VASP's_error_percent": {"HSE06": 3, "r²SCAN": 4, "PBEsol": 3}}, "VASP's_error_in_b_in_HSE06_percent": 8}}, "¹⁷O": {"I": "5/2", "γ/2π_MHz/T": -5.774, "Q_barn": -0.0256, "natural_abundance_percent": 0.038, "tests_on_radicals": {"with s-like spin": {"all_electron_a_in_HSE06_MHz": -275, "VASP's_error_percent": {"HSE06": 3, "r²SCAN": 15, "PBEsol": 6}}, "with pure p spin": {"all_electron_a_in_HSE06_MHz": -58.8, "VASP's_error_percent": {"HSE06": 5, "r²SCAN": 69, "PBEsol": 19}}, "VASP's_error_in_b_in_HSE06_percent": 2}}, "²⁹Si": {"I": "1/2", "γ/2π_MHz/T": -8.465, "natural_abundance_percent": 4.6832, "tests_on_radicals": {"with s-like spin": {"all_electron_a_in_HSE06_MHz": -416, "VASP's_error_percent": {"HSE06": 1, "r²SCAN": -5, "PBEsol": 2}}, "with pure p spin": {"all_electron_a_in_HSE06_MHz": -145, "VASP's_error_percent": {"HSE06": 3, "r²SCAN": -15, "PBEsol": 8}}, "VASP's_error_in_b_in_HSE06_percent": -1}}, "⁹¹Zr": {"I": "5/2", "γ/2π_MHz/T": -3.975, "Q_barn": -0.176, "natural_abundance_percent": 11.22, "tests_on_radicals": {"with pure d spin": {"all_electron_a_in_HSE06_MHz": 241, "VASP's_error_percent": {"HSE06": 16, "r²SCAN": 58}}, "with s-like spin": {"all_electron_a_in_HSE06_MHz": -255, "VASP's_error_percent": {"HSE06": -12, "r²SCAN": -9, "PBEsol": -10}}, "VASP's_error_in_b_in_HSE06_percent": 0}}}, "about_the_shells": "No symmetry was imposed on the runs. The approximate point group has those of the crystal's operations that keep the nearby atoms within 0.07 Å (0.2 Å in a flexible network, if its bonds match), and the main spins and their couplings within 15%, in HSE06 or on a mesh if one was run. Spins and tensors are averaged over it, since the supercell and its k-point often have less symmetry than the defect. Where they split like nuclei by more than that, the group found is too low. A shell is the nuclei of one element that lie about as far from the defect's middle and whose principal values match within about 5% of the largest, by symmetry or by chance. Its values are their mean, and its place, neighbours and axis are those of one of them. Only the defect's own atoms, those with the most spin and the most strongly coupled are given, and none that lies nearly as close to the defect's image in the next cell. The values are for one frozen structure, whose spin can be gathered on fewer atoms than ESR finds. A real centre that hops or tunnels between like distortions shows their average, and one on another of the host's sites may differ.", "approximate_point_group": "C1", "shells": [{"nucleus": "¹³⁹La", "count": 1, "role": "the defect's own", "place_Å": "-1.66 -0.01 -0.79", "from_the_nearest_atom_with_the_most_spin_Å": 4.85, "neighbours": "8 O at 2.30 to 2.48 Å", "spin_on_each_atom": {"HSE06": 0.015, "DD-PBE0": 0.015, "r²SCAN": 0.019, "PBEsol": 0.023}, "spin_in_its_sphere_in_HSE06": {"s": 0.002, "p": 0.016, "d": -0.003, "f": 0.001}, "isotropic_a_MHz": {"HSE06": 22.8, "DD-PBE0": 24.1, "r²SCAN": 28.3, "PBEsol": 6.56}, "axial_b_MHz": {"HSE06": 14.1, "DD-PBE0": 13.7, "r²SCAN": 17.0, "PBEsol": 17.1}, "principal_values_in_HSE06_MHz": [51.1, 15.2, 2.27], "axis_of_b_in_HSE06": "0.99 0.04 -0.12"}, {"nucleus": "⁸⁹Y", "count": 1, "role": "the defect's own", "place_Å": "1.66 0.01 0.79", "from_the_nearest_atom_with_the_most_spin_Å": 6.04, "neighbours": "8 O at 2.20 to 2.62 Å", "spin_on_each_atom": {"HSE06": -0.004, "DD-PBE0": -0.004, "r²SCAN": -0.002, "PBEsol": 0.0}, "spin_in_its_sphere_in_HSE06": {"s": -0.002, "d": -0.005, "f": 0.002}, "isotropic_a_MHz": {"HSE06": 4.32, "DD-PBE0": 4.45, "r²SCAN": 2.44, "PBEsol": 1.87}, "axial_b_MHz": {"HSE06": -0.9, "DD-PBE0": -0.89, "r²SCAN": -0.93, "PBEsol": -0.93}, "principal_values_in_HSE06_MHz": [5.57, 4.87, 2.52], "axis_of_b_in_HSE06": "0.98 -0.01 0.21"}, {"nucleus": "¹⁷O", "count": 1, "role": "the one with the most spin in HSE06", "place_Å": "-1.89 -4.80 -0.05", "neighbours": "1 Si at 1.65 Å and 2 Zr at 2.12 to 2.89 Å", "spin_on_each_atom": {"HSE06": 0.579, "DD-PBE0": 0.586, "r²SCAN": 0.506, "PBEsol": 0.431}, "spin_in_its_sphere_in_HSE06": {"s": 0.011, "p": 0.495}, "isotropic_a_MHz": {"HSE06": -27.2, "DD-PBE0": -27.3, "r²SCAN": -38.7, "PBEsol": -14.8}, "core's_part_of_a_in_HSE06_MHz": 39.9, "axial_b_MHz": {"HSE06": -47.2, "DD-PBE0": -47.8, "r²SCAN": -41.5, "PBEsol": -34.2}, "principal_values_in_HSE06_MHz": [-122, 20.2, 19.7], "axis_of_b_in_HSE06": "-0.40 -0.59 0.70", "quadrupole_coupling_eQVzz/h_MHz": {"HSE06": -9.67, "DD-PBE0": -9.83, "r²SCAN": -7.99, "PBEsol": -6.25}, "η_in_HSE06": 0.75}, {"nucleus": "¹⁷O", "count": 1, "place_Å": "3.00 -0.01 -1.46", "from_the_nearest_atom_with_the_most_spin_Å": 6.99, "neighbours": "1 Si at 1.62 Å, 1 Zr at 2.17 Å and 1 Y at 2.62 Å", "spin_on_each_atom": {"HSE06": 0.483, "DD-PBE0": 0.491, "r²SCAN": 0.383, "PBEsol": 0.327}, "spin_in_its_sphere_in_HSE06": {"s": 0.008, "p": 0.415}, "isotropic_a_MHz": {"HSE06": -16.3, "DD-PBE0": -16.2, "r²SCAN": -23.6, "PBEsol": -6.91}, "core's_part_of_a_in_HSE06_MHz": 33.4, "axial_b_MHz": {"HSE06": -39.5, "DD-PBE0": -40.2, "r²SCAN": -31.3, "PBEsol": -25.6}, "principal_values_in_HSE06_MHz": [-95.2, 23.5, 22.9], "axis_of_b_in_HSE06": "0.77 -0.08 -0.63", "quadrupole_coupling_eQVzz/h_MHz": {"HSE06": -8.57, "DD-PBE0": -8.76, "r²SCAN": -6.15, "PBEsol": -4.87}, "η_in_HSE06": 0.79}, {"nucleus": "¹⁷O", "count": 1, "place_Å": "-2.81 -6.53 1.09", "from_the_nearest_atom_with_the_most_spin_Å": 2.27, "neighbours": "1 Si at 1.65 Å and 2 Zr at 2.18 to 2.30 Å", "spin_on_each_atom": {"HSE06": 0.304, "DD-PBE0": 0.303, "r²SCAN": 0.299, "PBEsol": 0.282}, "spin_in_its_sphere_in_HSE06": {"s": 0.008, "p": 0.264}, "isotropic_a_MHz": {"HSE06": -25.4, "DD-PBE0": -25.5, "r²SCAN": -29.7, "PBEsol": -15.8}, "core's_part_of_a_in_HSE06_MHz": 21.5, "axial_b_MHz": {"HSE06": -25.5, "DD-PBE0": -25.4, "r²SCAN": -24.8, "PBEsol": -22.4}, "principal_values_in_HSE06_MHz": [-76.5, 0.46, -0.22], "axis_of_b_in_HSE06": "0.30 0.86 -0.41", "quadrupole_coupling_eQVzz/h_MHz": {"HSE06": 3.7, "DD-PBE0": 3.69, "r²SCAN": 3.45, "PBEsol": 3.1}, "η_in_HSE06": 0.82}, {"nucleus": "¹⁷O", "count": 1, "place_Å": "0.69 0.03 -1.28", "from_the_nearest_atom_with_the_most_spin_Å": 5.61, "neighbours": "1 Si at 1.60 Å, 1 Y at 2.29 Å and 1 La at 2.40 Å", "spin_on_each_atom": {"HSE06": 0.354, "DD-PBE0": 0.357, "r²SCAN": 0.303, "PBEsol": 0.266}, "spin_in_its_sphere_in_HSE06": {"s": 0.005, "p": 0.309}, "isotropic_a_MHz": {"HSE06": -9.35, "DD-PBE0": -9.16, "r²SCAN": -16.3, "PBEsol": -4.22}, "core's_part_of_a_in_HSE06_MHz": 25.0, "axial_b_MHz": {"HSE06": -29.5, "DD-PBE0": -29.8, "r²SCAN": -25.1, "PBEsol": -21.1}, "principal_values_in_HSE06_MHz": [-68.3, 20.4, 19.9], "axis_of_b_in_HSE06": "0.94 0.01 0.35", "quadrupole_coupling_eQVzz/h_MHz": {"HSE06": -6.3, "DD-PBE0": -6.38, "r²SCAN": -4.85, "PBEsol": -3.97}, "η_in_HSE06": 0.81}, {"nucleus": "²⁹Si", "count": 1, "place_Å": "1.74 0.01 -2.48", "from_the_nearest_atom_with_the_most_spin_Å": 6.5, "neighbours": "4 O at 1.60 to 1.62 Å", "spin_on_each_atom": {"HSE06": -0.019, "DD-PBE0": -0.019, "r²SCAN": -0.015, "PBEsol": -0.009}, "spin_in_its_sphere_in_HSE06": {"s": -0.004, "p": -0.011, "d": -0.005}, "isotropic_a_MHz": {"HSE06": 15.7, "DD-PBE0": 16.0, "r²SCAN": 12.9, "PBEsol": 10.1}, "axial_b_MHz": {"HSE06": -0.17, "DD-PBE0": -0.18, "r²SCAN": -0.02, "PBEsol": -0.03}, "principal_values_in_HSE06_MHz": [16.0, 15.7, 15.4]}, {"nucleus": "⁹¹Zr", "count": 1, "place_Å": "-1.61 -6.74 -0.86", "from_the_nearest_atom_with_the_most_spin_Å": 2.12, "neighbours": "8 O at 2.05 to 2.30 Å", "spin_on_each_atom": {"HSE06": -0.013, "DD-PBE0": -0.013, "r²SCAN": -0.012, "PBEsol": -0.009}, "spin_in_its_sphere_in_HSE06": {"s": -0.002, "p": -0.001, "d": -0.01}, "isotropic_a_MHz": {"HSE06": 5.39, "DD-PBE0": 5.53, "r²SCAN": 4.34, "PBEsol": 3.75}, "axial_b_MHz": {"HSE06": 0.24, "DD-PBE0": 0.24, "r²SCAN": 0.23, "PBEsol": 0.19}, "principal_values_in_HSE06_MHz": [5.88, 5.28, 5.03], "axis_of_b_in_HSE06": "-0.42 0.36 0.83", "quadrupole_coupling_eQVzz/h_MHz": {"HSE06": -22.9, "DD-PBE0": -22.9, "r²SCAN": -24.1, "PBEsol": -24.6}, "η_in_HSE06": 0.7}], "agreement_between_methods": {"about": "Each is against HSE06. The overlap is 1 − Σ|s − s′|/Σ(|s| + |s′|) over all atoms, and is 1 where their spins are the same. The counts and the mean are over the shells above that have a principal value of 5 MHz or more in HSE06, and the mean is of the changes' sizes, in the principal value whose axis lies nearest to that of HSE06's largest. DD-PBE0 has nearly HSE06's share of exact exchange in this host, so their agreement is little test.", "DD-PBE0": {"overlap_of_the_atoms'_spins": 0.99, "shells_with_the_same_sign_of_a": "8 of 8", "same_strongest_shell": true, "mean_change_in_the_largest_principal_value_percent": 1}, "r²SCAN": {"overlap_of_the_atoms'_spins": 0.89, "shells_with_the_same_sign_of_a": "8 of 8", "same_strongest_shell": true, "mean_change_in_the_largest_principal_value_percent": 14}, "PBEsol": {"overlap_of_the_atoms'_spins": 0.8, "shells_with_the_same_sign_of_a": "8 of 8", "same_strongest_shell": true, "mean_change_in_the_largest_principal_value_percent": 32}}, "host_crystal": {"space_group": "I4_1/amd", "primitive_cell_Å": ["3.3114 3.3114 2.9940", "-3.3114 -3.3114 2.9940", "3.3114 -3.3114 -2.9940"], "supercell_matrix": [[-3, -2, -2], [2, 0, -1], [0, -1, 2]], "nearest_image_Å": 13.8}, "run_times": ["a rough start in PBEsol or PBEsol+U, an HSE06 relaxation, and the couplings in HSE06 and then in the three other methods, in VASP (180 atoms): 17,902 s on 16 vCPUs (AMD EPYC)."]}